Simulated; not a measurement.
{"formula": "BaAgCd2F8", "space_group": "P-1", "property": "magnetic ground state among collinear orders", "method": {"name": "r²SCAN", "program": "dft", "known_error": "On insulators without a U in our tests, it told rightly whether a magnet has a net moment or is an antiferromagnet in 124 of 135, missed measured ordered moments by 0.4 μB on average, and gave an order to 9 of 22 that really have none. Its competing phases and elements may have used any of our builds. Put on one zero, their energies agreed within 0.13 meV per atom in nine of ten, but about one magnetic run in fifty ended in another state."}, "notes": ["The moments are spins alone, and a site's is that within a sphere whose radius is about 0.4 of its atom's shortest bond.", "A label such as F2 counts that element's sites, in the structure's order."], "caution": "Some of these results are doubtful; see the notes after them.", "structure": {"cell": {"a": 4.231, "b": 5.597, "c": 7.819, "alpha": 90.08, "beta": 86.12, "gamma": 88.81}, "sites": [["Ag", "1a", 0, 0, 0], ["Ba", "1b", 0, 0, 0.5], ["Cd", "2i", 0.4532, 0.5062, 0.756], ["F", "2i", 0.0566, 0.3543, 0.2609], ["F", "2i", 0.1935, 0.1609, 0.7835], ["F", "2i", 0.3616, 0.7274, 1.0002], ["F", "2i", 0.4879, 0.7267, 0.5015]], "relaxed_in": "r²SCAN", "starting_structure": "a calculated one from the Alexandria database"}, "values": {"magnetic_order": "antiferromagnetic", "kind_of_order_is_decided_in_this_method": true, "net_moment_μB_per_formula_unit": 0.0, "site_moments_μB": {"Ag": [0.56, -0.56], "F2": [0.1, -0.1], "F3": [0.1, -0.1]}, "list_of_orders": [{"order": "the ground state's order (spins opposed in none of the Ag–Ag pairs at 4.23 Å, all at 5.60 Å and none at 7.82 Å)", "energy_meV_per_magnetic_atom": -3.2}, {"order": "spins opposed in none of the Ag–Ag pairs at 4.23 Å, all at 5.60 Å and all at 7.82 Å", "energy_meV_per_magnetic_atom": -3.2}, {"order": "spins opposed in all of the Ag–Ag pairs at 4.23 Å, none at 5.60 Å and all at 7.82 Å", "energy_meV_per_magnetic_atom": -3.0}, {"order": "spins opposed in all of the Ag–Ag pairs at 4.23 Å, none at 5.60 Å and none at 7.82 Å", "energy_meV_per_magnetic_atom": -2.9}, {"order": "parallel spins", "energy_meV_per_magnetic_atom": 0}]}, "ground_state": {"method": "r²SCAN", "program": "dft", "energy_above_hull_meV_per_atom": 66}, "notes_on_the_results": {"notes": ["By their coarse meshes of k-points, the list's energies can be several meV off.", "Spins are parallel out to 4.23 Å, and opposed in all of the Ag–Ag pairs at 5.60 Å and in all at 6.95 Å. The spins form alternating (010) layers, 5.6 Å apart.", "This is the lowest state found from nine collinear starts. The list's distances and energies, per Ag, are from rougher runs with fewer k-points, on the structure relaxed from parallel spins. With the full k-points, and relaxed only where that promised a gain, this state lies 3.1 meV per Ag below parallel spins. Relaxing this order promised next to no gain, so its structure is the one to which the parallel start relaxed. The list leaves out further states, from −0.1 up.", "Without a U, the gap in r²SCAN of a compound with moments on an open d shell can be several times too narrow."]}}